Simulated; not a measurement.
{"formula": "Ca2NiPtSn4", "space_group": "Amm2", "property": "Mössbauer parameters", "of": {"nucleus": "119Sn"}, "method": {"name": "r²SCAN", "program": "dft", "known_error": "In our tests its isomer shifts missed 27 measured ones by 0.12 mm/s on average, and its splittings were typically a quarter off, and too large for tin(II)."}, "notes": ["The parameters are for atoms at rest. Velocities are for the γ ray of 23.87 keV. The splitting has the sign of eQVzz, for the excited level's tabulated quadrupole moment Q of −132 mb (Stone, IAEA, INDC(NDS)-0833, 2021). A site's number counts its element's sites in the structure's order.", "The isomer shift is against CaSnO₃ or SnO₂, from the density at the nucleus by a straight line that is fitted to the measured shifts of 27 sites. How well it ranks similar crystals hasn't been tested.", "Spin–orbit coupling is left out, which can move the gradients at and beside Pt and Sn. In our tests it moved some heavy elements' by next to nothing, and Bi's in Bi₂Se₃ by over half."], "structure": {"cell": {"a": 7.455, "b": 4.301, "c": 11.209}, "sites": [["Ca", "2a", 0, 0, 0], ["Ca", "2b", 0.5, 0, 0.1295], ["Ni", "2a", 0, 0, 0.27], ["Pt", "2b", 0.5, 0, 0.8566], ["Sn", "4c", 0.1977, 0, 0.7074], ["Sn", "4c", 0.287, 0, 0.414]], "relaxed_in": "r²SCAN", "starting_structure": "a calculated one from the Open Quantum Materials Database"}, "values": {"sites": {"Sn1": {"isomer_shift_mm_per_s": 2.02, "quadrupole_splitting_mm_per_s": -1.1, "Vzz_1e21_V_per_m2": 12.2, "asymmetry": 0.75, "Vzz_axis": "at 79° to its shortest bond (to Ni)"}, "Sn2": {"isomer_shift_mm_per_s": 2.03, "quadrupole_splitting_mm_per_s": -1.1, "Vzz_1e21_V_per_m2": 13.3, "asymmetry": 0.16, "Vzz_axis": "along c"}}, "mean_isomer_shift_mm_per_s": 2.03}, "ground_state": {"method": "r²SCAN", "program": "dft", "energy_above_hull_meV_per_atom": 19, "magnetic_order": "none"}, "notes_on_the_results": {"notes": ["By Löwdin's projections, Sn1's valence shell holds 1.46 s and 2.89 p electrons, of which the p orbital along the axis of Vzz holds 0.86 electrons, and the two across it 1.01 each on average; Sn2's valence shell holds 1.47 s and 2.83 p electrons, of which the p orbital along the axis of Vzz holds 0.84 electrons, and the two across it 0.99 each on average. These counts move charge from anions to cations, so they compare only between sites with like neighbours, and to about 0.03 electron. In our tests an imbalance of under 0.2 electron followed the gradient poorly. In a few test crystals an s electron was worth about +3.6 mm/s of shift, and a p electron −0.4."]}, "run_times": {"this_property": ["r²SCAN single point with electric field gradients, 2 runs (8 atoms): 18 s (960 k-points) and 42 s (2,240 k-points) on 16 vCPUs (AMD EPYC).", "r²SCAN single point (8 atoms, 540 k-points): 70 s on 4 vCPUs (AMD EPYC).", "Together these used 21 vCPU-minutes."]}}